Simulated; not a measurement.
{"formula": "CsB3O5", "space_group": "P2_12_12_1", "property": "relaxed structure and ground state", "method": {"name": "vdW-DF2", "program": "VASP 6.6.1", "in_general": "The crystal is relaxed with density functional theory in VASP, a plane-wave PAW code, using vdW-DF2, a nonlocal van der Waals functional, with spin. DFT starts from a learned potential's guess (PET-MAD or PET-OMat) where that lies near the starting structure, and from the starting structure too where the guess goes far. A few collinear magnetic orders are tried wherever a moment survives, and the relaxation keeps the starting symmetry unless such an order lowers it. All this is at 0 K, for perfectly ordered crystals, without zero-point energy, spin–orbit coupling or a Hubbard U. VASP gives the energies, forces and stresses, and our own optimiser moves the atoms and the cell, with the stress corrected for the finite cutoff."}, "structure": {"cell": {"a": 6.04, "b": 8.565, "c": 9.936}, "sites": [["Cs", "4a", 0.0053, 0.2326, 0.1299], ["B", "4a", 0.0313, 0.9277, 0.8051], ["B", "4a", 0.0707, 0.1483, 0.6438], ["B", "4a", 0.2328, 0.6265, 0.0348], ["O", "4a", 0.0512, 0.7718, 0.7796], ["O", "4a", 0.0873, 0.5616, 0.9456], ["O", "4a", 0.1296, 0.4819, 0.6033], ["O", "4a", 0.166, 0.0325, 0.7386], ["O", "4a", 0.2557, 0.2177, 0.5647]], "relaxed_in": "vdW-DF2", "starting_structure": "a measured one from the Crystallography Open Database", "before_relaxation": {"space_group": "P2_12_12_1", "cell": {"a": 6.213, "b": 8.521, "c": 9.17}, "sites": [["Cs", "4a", 0.0196, 0.2412, 0.1293], ["B", "4a", 0.0288, 0.9247, 0.8051], ["B", "4a", 0.0755, 0.149, 0.6477], ["B", "4a", 0.2342, 0.629, 0.0306], ["O", "4a", 0.0376, 0.772, 0.7672], ["O", "4a", 0.0857, 0.5656, 0.9435], ["O", "4a", 0.127, 0.4786, 0.5974], ["O", "4a", 0.1679, 0.0306, 0.7449], ["O", "4a", 0.248, 0.2147, 0.5589]]}}, "values": {"volume_Å3_per_atom": 14.28, "density_g_per_cm3": 3.17, "formation_energy_eV_per_atom": -2.621, "band_gap_eV": 5.1, "least_direct_gap_eV": 5.14, "magnetic_order": "none"}, "measured": ["Measured at an unlisted temperature: a = 6.213 Å, b = 8.521 Å and c = 9.170 Å (Krogh-Moe, Acta Crystallographica B, 1974; COD 2105428). The relaxed volume is 5.9% larger. In the measured cell, the relaxed fractional coordinates put every atom within 0.15 Å of its measured place."], "notes_on_the_results": {"notes": ["Relaxed CsB₃O₅: space group P2_12_12_1, 36 atoms in the primitive cell, 14.28 Å³ per atom, 3.17 g/cm³", "Neighbours: Cs has 10 O at 3.06 to 3.94 Å [2 more O at 4.10 to 4.17 Å]. B1 and B3 have 3 O at 1.36 to 1.42 Å. B2 has 4 O (1 at 1.48, 1 at 1.49 and 2 at 1.50 Å). O1 and O5 have 2 B at 1.36 to 1.50 Å (123 to 124° apart) and 1 Cs at 3.06 to 3.41 Å. O2 has 2 B at 1.37 and 1.50 Å (126° apart) and 2 Cs at 3.40 and 3.65 Å. O3 has 2 B at 1.41 and 1.42 Å (120° apart) and 3 Cs (1 at 3.26, 1 at 3.30 and 1 at 3.94 Å). O4 has 2 B at 1.38 and 1.48 Å (121° apart) and 2 Cs at 3.16 and 3.20 Å. The shortest Cs–B distance is 3.57 Å and Cs–Cs 3.98 Å.", "Formation energy: −2.621 eV per atom, from bcc Cs (space group Im-3m), α-rhombohedral B (space group R-3m) and O₂ molecules.", "Magnetism: no moments survive from a start with parallel spins.", "Band gap (vdW-DF2): 5.10 eV, indirect, from a point near k = (0, 0.35, 0) to Γ. At their nearest, the two edges' k-points lie 0.26 Å⁻¹ apart. The least direct gap is 5.14 eV, at Γ. Here k is in the reciprocal axes of the conventional cell."]}, "run_times": {"this_calculation": ["The learned potential PET-MAD, first guess at the structure, which DFT may not use (36 atoms): 16 s on 4 vCPUs (Intel Xeon).", "VASP, vdW-DF2 single point, 2 runs (36 atoms): 2.0 min (12 k-points, spin-polarised, light settings) and 3.8 min (54 k-points) on 32 vCPUs (AMD EPYC).", "The learned potential PET-OMat, finite-difference Hessian to precondition DFT's relaxation, 2 runs (36 atoms): 12 to 14 s each on 4 vCPUs (Intel Xeon).", "VASP, vdW-DF2 relaxation, 2 runs (36 atoms, 12 k-points): 14 min (3 steps) and 32 min (10 steps) on 32 vCPUs (AMD EPYC).", "VASP, vdW-DF2 single point with band energies (36 atoms, 24 k-points, bands at 69 k-points): 8.6 min on 32 vCPUs (AMD EPYC).", "Together these used 32 vCPU-hours."]}}